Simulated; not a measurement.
{"formula": "La5V3O7Se6", "space_group": "Pmmn", "property": "surface energy and work function", "of": {"face": "(0 0 1)", "termination": "Se, with 2 La at 0.59 Å beneath it as cut"}, "method": {"name": "r²SCAN on a slab", "program": "dft", "known_error": "In our r²SCAN tests on four faces of Fe and Ni, work functions were 0.25 to 1.0 eV too low, and Fe's mean surface energy matched measurement; other magnets' are untested."}, "notes": ["The slab was started in the crystal's magnetic order, and no other was tried at the face.", "The surface stress is rough: in our test on one face of a metal, it went from 0.8 to 1.9 N/m with the mesh and the thickness.", "The moments are sizes, for each element's outermost atoms, however deep those lie. Each is within a sphere whose radius is about 0.4 of its atom's shortest bond, so a change in that bond at the face changes the value by that alone.", "The cut breaks 14.0 La–Se (3.25 Å) and 5.6 La–O (2.60 Å) bonds per nm², for the two new faces together.", "The slab is bare and stoichiometric. A learned potential (PET-OMat) chose its cut and starting positions, from which r²SCAN relaxed it, with its middle held. A reconstruction may have been missed, and no other thickness was tried.", "The remaining notes are on the crystal's structure and ground state.", "One compound that might be among its lowest competing phases, La₁₃V₇O₁₅Se₁₆ (space group Cmc2_1, with 102 atoms in its primitive cell), went uncalculated, so the energy above the hull may be too low.", "Without a U, r²SCAN can turn an insulating oxide or halide with moments into a metal.", "r²SCAN can give a metal moments that are too large, or that the real one lacks, and can choose the wrong order."], "caution": "The crystal's structure or ground state is in some doubt; see the notes after the results.", "values": {"surface_energy_J_per_m2": 0.61, "work_function_eV": 3.96, "tensile_surface_stress_averaged_over_directions_N_per_m": 1.0, "outer_atoms_move_out_from_slab_middle_A": {"Se": 0.17}, "moment_within_spheres_of_topmost_atoms_μB": {"V": 0.78}, "their_moment_within_spheres_in_the_crystal_μB": {"V": 0.76}}, "structure": {"origin_choice": 2, "cell": {"a": 3.917, "b": 18.22, "c": 10.526}, "sites": [["La", "2a", 0.25, 0.25, 0.2255], ["La", "4e", 0.25, 0.0847, 0.5906], ["La", "4e", 0.25, 0.6355, 0.0192], ["V", "2b", 0.25, 0.75, 0.3124], ["V", "4e", 0.25, 0.0572, 0.2517], ["O", "2b", 0.25, 0.75, 0.8998], ["O", "4e", 0.25, 0.1274, 0.1157], ["O", "4e", 0.25, 0.5024, 0.3944], ["O", "4e", 0.25, 0.6515, 0.2927], ["Se", "2a", 0.25, 0.25, 0.5347], ["Se", "2a", 0.25, 0.25, 0.8622], ["Se", "4e", 0.25, 0.0148, 0.8553], ["Se", "4e", 0.25, 0.6318, 0.6425]], "relaxed_in": "r²SCAN", "starting_structure": "a measured one from the Crystallography Open Database", "slab": {"atoms": 42, "thickness_A": 10.5, "surface_cell": {"a": 3.92, "b": 18.22, "gamma": 90.0}}}, "ground_state": {"method": "r²SCAN", "program": "dft", "energy_above_hull_meV_per_atom": 0, "magnetic_order": "ferromagnetic", "kind_of_order_is_decided_in_this_method": false}, "notes_on_the_results": {"notes": ["The remaining notes are on the crystal's structure and ground state.", "The magnetic order is undecided, since the lowest states are too close to rank with confidence.", "The ground state's Fermi level lies about 0.1 eV above a gap of about 0.6 eV, with 2 electrons between them for every 42 atoms."]}, "run_times": {"this_property": ["The learned potential PET-OMat, first guess at the structure, which DFT may not use (42 atoms): 8 s on 4 vCPUs (AMD EPYC).", "The learned potential PET-OMat, screening and relaxations of candidate slabs, 4 runs: from 55 s (at most 96 atoms, 1 face) to 4.3 min (at most 126 atoms, 7 faces) on 16 vCPUs (Intel Xeon), summing to 9.3 min.", "r²SCAN relaxation in a fixed cell, 4 runs (spin-polarised, cell with vacuum): from 61 s (42 atoms, 20 k-points, 6 steps) to 8.3 min (84 atoms, 20 k-points, 8 steps) on 16 vCPUs, summing to 16 min.", "r²SCAN single point, 7 runs (spin-polarised): from 51 s (42 atoms, 42 k-points, cell with vacuum) to 13 min (84 atoms, 42 k-points, cell with vacuum) on 16 vCPUs, summing to 48 min.", "Together these used 19 vCPU-hours.", "These runs were for 4 cuts of its faces together."]}}